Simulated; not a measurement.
{"formula": "ZrAuZnGa", "space_group": "Pmmm", "property": "relaxed structure and formation energy", "method": {"name": "r²SCAN", "program": "our DFT code", "known_error": "On alloys and other crystals with few anions or none in our tests, it missed measured formation enthalpies by 0.05 eV per atom and volumes by 1.5% on average. Its competing phases and elements may have used any of our builds. Put on one zero, their energies agreed within 0.13 meV per atom in nine of ten, but about one magnetic run in fifty ended in another state."}, "notes": ["A learned potential took the relaxation's first steps, and DFT finished it. No distortion of lower symmetry was looked for, except any that an order of spins or orbitals brings, so the crystal may be unstable against one.", "The values with spin–orbit coupling rest on a further run, with no atom moved. All the others leave it out. In our tests on six compounds, our DFT code and VASP differed by 0.01 eV per atom on average in the coupling's effect on the formation energy.", "The hull is built from a list of measured and predicted phases of these elements, in the same method. Most of those were relaxed by a learned potential and then loosely by DFT, which in a few left the potential's cell as it was.", "In our tests the cohesive energies of 22 transition metals missed by 0.4 eV per atom on average, and a compound carries its elements' errors in proportion.", "The states at the Fermi level are averaged over about 0.1 eV.", "Our list of phases has no other structure of this formula, so none was compared."], "structure": {"cell": {"a": 4.047, "b": 4.027, "c": 4.242}, "sites": [["Zr", "1a", 0, 0, 0], ["Au", "1d", 0.5, 0, 0.5], ["Zn", "1g", 0, 0.5, 0.5], ["Ga", "1f", 0.5, 0.5, 0]], "relaxed_in": "r²SCAN", "before_relaxation": {"source": "a calculated one from the Alexandria database", "space_group": "Pmmm", "cell": {"a": 3.982, "b": 4.097, "c": 4.372}, "sites": [["Zr", "1a", 0, 0, 0], ["Au", "1d", 0.5, 0, 0.5], ["Zn", "1g", 0, 0.5, 0.5], ["Ga", "1f", 0.5, 0.5, 0]]}}, "values": {"formation_energy_eV_per_atom": -0.472, "energy_above_hull_meV_per_atom": 66, "cohesive_energy_eV_per_atom": 3.83, "band_gap_eV": 0.0, "states_at_fermi_level_per_eV_per_atom": 0.44, "unenhanced_sommerfeld_coefficient_mJ_per_K2_per_mol_of_atoms": 1.03, "density_g_per_cm3": 10.17, "volume_Å3_per_atom": 17.28, "magnetic_order": "none", "formation_energy_with_spin_orbit_eV_per_atom": -0.486, "band_gap_with_spin_orbit_eV": 0.0, "states_at_fermi_level_with_spin_orbit_per_eV_per_atom": 0.43, "dimensions_of_bonding": 3, "is_polar": false, "nearest_neighbours_Å": {"Au–Zn": 2.85, "Zr–Ga": 2.85}, "neighbours": {"Zr": "4 Ga at 2.85 Å, 4 Zn at 2.92 Å and 4 Au at 2.93 Å [cuboctahedron]", "Au": "4 Zn at 2.85 Å, 4 Ga at 2.92 Å and 4 Zr at 2.93 Å [cuboctahedron]", "Zn": "4 Au at 2.85 Å, 4 Zr at 2.92 Å and 4 Ga at 2.93 Å [cuboctahedron]", "Ga": "4 Zr at 2.85 Å, 4 Au at 2.92 Å and 4 Zn at 2.93 Å [cuboctahedron]"}, "lowest_mixture_of_other_formulas": [{"formula": "ZrAuGa", "space_group": "P-6m2", "share_of_atoms": 0.6, "formation_energy_eV_per_atom": -0.68, "structure_is_from": "the Materials Project"}, {"formula": "AuZn3", "space_group": "Pm-3n", "share_of_atoms": 0.2, "formation_energy_eV_per_atom": -0.18, "structure_is_from": "the Materials Project"}, {"formula": "ZrZn2Ga", "space_group": "P4/mmm", "share_of_atoms": 0.2, "formation_energy_eV_per_atom": -0.467, "structure_is_by_analogy": true}], "energy_above_that_mixture_meV_per_atom": 66}, "notes_on_the_results": {"notes": ["The formation energy is relative to ω-Zr (lower in r²SCAN than its usual form), fcc Au, hcp Zn and α-Ga.", "No lower state came from starting with parallel or opposed spins."]}, "run_times": {"relaxation_and_ground_state": ["The learned potential PET-MAD, first guess at the structure, which DFT may not use (4 atoms): 14 s on 4 vCPUs (AMD EPYC).", "Our DFT code, r²SCAN single point, 9 runs: from 6 s (4 atoms, 432 k-points, spin-polarised, light settings) to 30 s (8 atoms, 216 k-points, spin-polarised, light settings) on 4 vCPUs, summing to 2.5 min.", "Our DFT code, r²SCAN relaxation (4 atoms, 560 k-points, 6 steps): 15 s on 4 vCPUs (AMD EPYC).", "Our DFT code, r²SCAN relaxation (4 atoms, 3,042 k-points, 5 steps): 27 s on 16 vCPUs (Intel Xeon).", "Our DFT code, r²SCAN single point with band energies (4 atoms, 640 k-points, bands at 498 k-points): 9 s on 4 vCPUs (AMD EPYC).", "Our DFT code, r²SCAN single point with density of states (4 atoms, 2,000 k-points): 17 s on 4 vCPUs (AMD EPYC).", "Our DFT code, r²SCAN+SOC single point with density of states (4 atoms, 2,000 k-points): 28 s on 16 vCPUs (Intel Xeon).", "Together these used 28 vCPU-minutes."]}}